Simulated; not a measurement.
{"formula": "MgGeO3", "space_group": "Pmma", "property": "relaxed structure and formation energy", "method": {"name": "r²SCAN", "program": "dft", "known_error": "On oxides and halides in our tests, it missed measured formation enthalpies by 0.07 eV per atom and volumes by 1% on average. Its competing phases and elements may have used any of our builds. Put on one zero, their energies agreed within 0.13 meV per atom in nine of ten, but about one magnetic run in fifty ended in another state."}, "notes": ["A learned potential took the relaxation's first steps, and DFT finished it. No distortion of lower symmetry was looked for, except any that an order of spins or orbitals brings, so the crystal may be unstable against one.", "The hull is built from a list of measured and predicted phases of these elements, in the same method. Most of those were relaxed by a learned potential and then loosely by DFT, which in a few left the potential's cell as it was.", "A label such as O1 counts that element's sites, in the structure's order.", "The formation energy is relative to hcp Mg, diamond Ge and O₂ molecules.", "The gap in r²SCAN is typically 20 to 30% too narrow, by our tests."], "structure": {"cell": {"a": 8.164, "b": 2.983, "c": 4.701}, "sites": [["Mg", "2a", 0, 0, 0], ["Ge", "2f", 0.25, 0.5, 0.4588], ["O", "2e", 0.25, 0, 0.6823], ["O", "4j", 0.0823, 0.5, 0.2365]], "relaxed_in": "r²SCAN", "before_relaxation": {"source": "a calculated one from the Open Quantum Materials Database", "space_group": "Pmma", "cell": {"a": 8.116, "b": 2.983, "c": 4.674}, "sites": [["Mg", "2a", 0, 0, 0], ["Ge", "2f", 0.25, 0.5, 0.4645], ["O", "2e", 0.25, 0, 0.6956], ["O", "4j", 0.0809, 0.5, 0.239]]}}, "values": {"formation_energy_eV_per_atom": -2.27, "energy_above_hull_meV_per_atom": 81, "cohesive_energy_eV_per_atom": 5.09, "band_gap_eV": 2.81, "gap_is_direct": false, "least_direct_gap_eV": 3.38, "density_g_per_cm3": 4.2, "volume_Å3_per_atom": 11.45, "magnetic_order": "none", "dimensions_of_bonding": 3, "is_polar": false, "nearest_neighbours_Å": {"Ge–O": 1.72, "Mg–O": 1.98}, "neighbours": {"Mg": "6 O (4 at 1.98 and 2 at 2.53 Å) [MgO₆ octahedron, uneven bonds, angles 82 to 98°]", "Ge": "4 O (2 at 1.72 and 2 at 1.82 Å) [GeO₄ tetrahedron]", "O1": "2 Ge at 1.82 Å (110° apart) and 2 Mg at 2.53 Å", "O2": "1 Ge at 1.72 Å and 2 Mg at 1.98 Å"}, "shortest_distances_of_other_pairs_Å": {"Mg–Mg": 2.98, "Ge–Ge": 2.98, "Mg–Ge": 3.32}, "lowest_mixture_of_other_formulas": [{"formula": "Mg2GeO4", "space_group": "Fd-3m", "share_of_atoms": 0.7, "formation_energy_eV_per_atom": -2.568, "structure_is_from": "the Materials Project"}, {"formula": "GeO2", "space_group": "P4_2/mnm", "share_of_atoms": 0.3, "formation_energy_eV_per_atom": -1.818, "structure_is_from": "the Materials Project"}], "energy_above_that_mixture_meV_per_atom": 72}, "measured": ["Measured on MgGeO3 (ilmenite, R-3): density 4.97 g/cm³.", "Measured on MgGeO3 (phase not stated): formation enthalpy -1208.3 kJ/mol (298 K).", "Measured on MgGeO3 (Pbca): optical gap 5.68 eV (polycrystal, 295 K, diffuse reflectance).", "Measured on MgGeO3 (C2/c): volume 10.88 Å³/atom (293 K, diffraction)."], "notes_on_the_results": {"notes": ["Through its 6 O, Mg shares edges with 2 Mg, and corners with 2 Mg (Mg–O–Mg 108°) and 8 Ge. Through its 4 O, Ge shares corners with 8 Mg and 2 Ge (Ge–O–Ge 110°).", "The crystal lies 81 meV per atom above another structure of this formula, a measured one (COD 9000963) in space group C2/c. That structure has a formation energy of −2.351 eV per atom and 10.9 Å³ per atom, and is listed with 20 atoms in its primitive cell. On its own mesh of k-points, that structure's gap is 3.5 eV in r²SCAN.", "No moments survive from a start with parallel spins.", "The band gap is indirect, from the zone-boundary point k = (0, 0.5, 0.5) to Γ. The least direct gap lies at Γ. Here k is in the reciprocal axes of the conventional cell."]}, "run_times": {"relaxation_and_ground_state": ["The learned potential PET-MAD, first guess at the structure, which DFT may not use (10 atoms): 13 s on 4 vCPUs (AMD EPYC).", "r²SCAN single point (10 atoms, 80 k-points, spin-polarised): 5 s on 4 vCPUs (AMD EPYC).", "r²SCAN relaxation (10 atoms, 80 k-points, 6 steps): 13 s on 4 vCPUs (AMD EPYC).", "r²SCAN relaxation (10 atoms, 324 k-points, 2 steps): 7 s on 16 vCPUs (AMD EPYC).", "r²SCAN single point with band energies, 3 runs (10 atoms, 80 k-points): from 6 s (bands at 7 k-points) to 13 s (bands at 118 k-points) on 4 vCPUs (AMD EPYC), summing to 26 s.", "Together these used 5.7 vCPU-minutes."]}}